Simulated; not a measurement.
{"title": "Selective deposition: HfCl₄ [hafnium tetrachloride] on a layer of the inhibitor HBpin [pinacolborane] on amorphous HfO₂ with 6.7 OH per nm²", "layer": {"each_molecule_binds_by": "HBpin + H* → BC₆H₁₂O₂* + H₂", "molecules_in_the_full_cell": 4, "molecules_per_nm2": 3.3, "note": "The layer is taken as given here, whether or not it would form and last at a process's temperature."}, "notation": "A star marks what is bound to the surface, and an inhibitor's group is written as its formula in square brackets.", "series": [{"series": "Selective deposition: HfCl₄ [hafnium tetrachloride] on a layer of HBpin [pinacolborane] on each surface", "what_changes": "the surface"}, {"series": "Selective deposition: each precursor on a layer of HBpin [pinacolborane] on amorphous HfO₂ with 6.7 OH per nm²", "what_changes": "the precursor"}, {"series": "Selective deposition: HfCl₄ [hafnium tetrachloride] on a layer of each inhibitor on amorphous HfO₂ with 6.7 OH per nm²", "what_changes": "the inhibitor"}], "method": {"slab": "The slab was cut from a glass that the learned potential PET-MAD-S 1.6 quenched from the melt, and that r²SCAN+rVV10 relaxed to zero stress. Its lower part is held, and carries three split water molecules. That potential placed the water, and annealed the slab, and r²SCAN+rVV10 then chose among several forms. Learned potentials proposed the layer's packing. For this record DFT relaxed all but the 49 held atoms of the slab's 185 (Hf₂₈B₄C₂₄H₅₈O₇₁), in a periodic cell of 11.05 by 10.82 Å at 92° (1.19 nm²) that is 35 Å high. Those atoms and that height are the full layer's.", "dft": "Plane-wave PAW DFT, with a cutoff of 540 eV (around which the plane waves fade out), the Γ point alone, Gaussian smearing of 0.01 eV and a dipole correction. Each gas is one molecule in a box, at the same cutoff. Structures were converged on r²SCAN+rVV10's own forces, to 0.05 eV/Å, or at worst 0.1, unless a doubt says otherwise, by our optimiser, in which a learned potential only chooses the next point. Each energy is then a single point with a search for lower electronic states, magnetic ones included. The values in HSE06-D3(BJ), optB88-vdW, rev-vdW-DF2 and ωB97M-V are such single points on r²SCAN+rVV10's structures, and not those methods' own minima or saddles.", "search": "The structures were proposed by the potential PET-MAD (PET-MAD-S 1.6, learned from r²SCAN without spin), with D3(BJ) added. For binding, the whole precursor was dropped on the layer from up to 32 starts, and the lowest were briefly annealed with the layer. A reaction's own start counts as bound too, unless the potential's way in to it has a hump that would hinder it. A lower start behind such a hump is noted, or listed as a reaction if it binds by over 1.8 eV. Each search's energies count from the lowest, in DFT, of a few forms of the layer alone, among them any lower one that it had itself made. These reactions were searched, unless a note says otherwise: the sort that is fastest on the clean face and up to two others, at the roomiest places that the layer leaves, and the likeliest of a few sorts of attack on the inhibitor. For each, the precursor was lowered into the layer from up to 32 starts, held with its bonds half made, and annealed. The lowest structures were climbed to saddles, or scanned along those bonds. Where the top was low, the precursor was also drawn back out by stages, to look for a higher point on its way in. DFT then converged the best path's top and its products, but didn't follow the path between them. A saddle has a negative curvature in DFT along the reacting bonds, and may have soft unstable motions besides. Where none was reached, the top is a structure that springs held, without the springs' energy, which can lie above or below the true saddle. Where the way in has a top too, the values are for the one whose free energy at 500 K is estimated to be higher, and each rate takes whichever is higher by its own method and temperature. One search or more was repeated with springs that keep the face's reacting atoms or the attacked inhibitor in place, as its first path had strayed. That can also bar a real path, such as one that pulls an atom out of the face. A second learned potential also annealed some of the best structures, and its structure is used where DFT found that clearly lower. A lower pose or path, or another reaction altogether, may exist.", "warnings": "The optimiser's points go through the program's interface for dynamics, which can warn of a trajectory's energy whenever the search jumps to an unrelated structure. A real change of electronic state at a given structure shows against its single point, and is then listed as a doubt.", "states": "All of these are r²SCAN+rVV10's, unless a key names another method. An atom's number is its place in the cell, and a bonded neighbour is any atom within about 1.3 times the sum of the covalent radii, which at a saddle can be a mere contact. Energies count from the surface before the step, with any arriving gas far away. A slab's gap and edges are those of the whole thin slab at its k-points, surface states and underside included, so they aren't the material's own. The dipole is the whole cell's, and is positive where its positive end is on top. The room above a site is the mean distance to the inhibitors' nearest heavy atom from points 1.5, 3 and 4.5 Å above it, each counted up to 6 Å. Positions are those of the precursor and the atoms that hold it, with the vacuum along +z.", "rates": "Rates are by transition-state theory, from each named method's energies on r²SCAN+rVV10's structures, with a value for each temperature. The spread is the range of the methods' logarithms. rev-vdW-DF2 and optB88-vdW are close kin, so their agreement shows little. Gases are ideal, with their translation, rigid rotation, symmetry number and spin. Vibrations from the clean face are r²SCAN+rVV10's harmonic ones for the same sort of state without the inhibitor, so they leave out any entropy that crowding takes. Estimated vibrations come from a rule of ours, which turns a gas's rigid motions into soft vibrations and is fitted to calculated ones, so their prefactors are only typical ones. On 919 calculated states, most of them outside that fit, it misses the free energy's thermal part by 12% on average (about 13-fold in a rate at 280 °C), and by far more with bulky ligands, so it's shifted to match a like calculated state where there is one. Every site is taken to cover 0.2 nm², to match the calculated one, to ignore its neighbours and to trap each molecule that strikes it while it's empty. Desorption follows from that by detailed balance. “At once” marks a constant over kT/h, about 10¹³ s⁻¹, where this theory fails and no spread is given. A reaction's rate is how fast an unreacted site is converted for good, if that were its only reaction. A product can fall back until its by-product leaves, or until a further step uses it up, which is assumed to take a second. Only the time that a site spends unreacted is counted, unless a reaction's note says otherwise, so a rate can exceed that step's. The rate includes the wait for a molecule, so it can't exceed the collisions, and methods that all reach that limit may still differ on the barrier. Tunnelling, other conformers and a weakly bound molecule's free gliding are left out, so the spread isn't the whole error. These are single steps on an ideal face, and not rates of growth."}, "known_errors": ["This method's transition states missed our check against measurements: r²SCAN+rVV10 put 18 of 19, mostly of small molecules on silicon and metals, lower against the gas than experiments do, and was off by 0.38 eV on average (76% of their mean size, or 3.7 decades in a rate at 250 °C), and rev-vdW-DF2 by 0.30 eV (59%). A second check judged r²SCAN+rVV10's mean errors by pass marks that we fixed beforehand. Its measurements are mostly of small molecules, and its desorptions mostly of weakly bound ones, near 200 K. The 55 free-energy barriers to desorption from metals were 22% off, mostly too high, which passes, but is no better than guessing one value for all (rev-vdW-DF2 was 30% off, mostly too low, and misses). Without Au and Ag r²SCAN+rVV10's error is 32%, which would miss. The 31 on bare oxides and graphite were 18% off, which passes (rev-vdW-DF2 was 29% off, and misses). The 20 prefactors of desorption were 1.5 decades off, mostly too high, which only just passes, but is no better than guessing one value for all. The 16 free-energy barriers to a first reaction on metals were 26% off, mostly too low, which misses (rev-vdW-DF2 was 26% off, mostly too low, and misses). The 14 free-energy barriers to a layer's decomposition on metals were 51% off, mostly too high, which misses, and is no better than guessing one value for all (rev-vdW-DF2 was 50% off, and misses). The worst was four times too high, in a perfect layer that left its fragments no free site, and 3 more layers gave no value. The 10 chances that a precursor reacts at a collision were 4.2 decades off, too high in 8, which misses, and is no better than guessing one value for all (rev-vdW-DF2 was 4.0 decades off, too high in 8, and misses). About half of those references are our estimates from the dose that saturates a face, whereas the calculation is for its best site. The 12 chances that H₂ or CH₄ reacts at a collision with a metal were 1.6 decades off, too high in 12, which passes (rev-vdW-DF2 was 1.0 decades off, too high in 10, and passes). The 43 full layers' densities were 27% off, which misses. On metals the outcome was right for 42 of 43 molecules that react on heating, and 18 of 27 that leave whole, which misses. Another 5 of its slowest cases hadn't ended. No rate was checked for a precursor of Mo, Ru or Hf, on a native oxide, or for any precursor on a layer.", "The layer is one packing in a small periodic cell, on an ideal slab, and a missing molecule repeats in every cell. A real layer has a range of gaps, and boundaries and dirt, and can spread aside to make room. A co-reactant can also change it, as by hydrolysing a silane's remaining ligands. So these numbers don't say whether a real film grows. No barrier in a layer has been checked against a measurement.", "Forty cases on layers were searched again, from another seed and with twice the effort. In r²SCAN+rVV10, 76 bound states moved by 0.06 eV on average (5% of the binding), and three were lower by 0.2 to 0.9 eV. 126 reactions' tops moved by 0.15 eV (13% of their mean distance from the gas's level): 12 were lower by 0.2 to 1.3 eV, and 14 higher by 0.2 to 1.0. So the fastest rate at 250 °C moved over a hundredfold on 17 of 75 faces. Both searches share their potentials and their rules for sites, and can miss the same path.", "Outside the rates, energies are electronic ones, extrapolated to no smearing, with no zero-point, thermal or entropy terms and no spin–orbit coupling. They hold for this slab and coverage, and the slab's size wasn't varied for this case.", "These are calculated steps on ideal slabs, and no forecast of whether or where a film grows, even where the methods agree. A rule that we built on such steps called 22 of 50 published cases of selective deposition rightly (44%), where always saying “no selectivity” gets 25."], "doubts": ["This is one patch of 1.2 nm² of one glass, whose sites differ from each other and from other patches'."], "on_the_full_layer": {"the_layer_alone": {"room_above_the_roomiest_site_Å": 2.6, "gap_eV": {"r²SCAN+rVV10": 4.28, "HSE06-D3(BJ)": 5.19}, "band_edges_from_the_vacuum_eV": {"r²SCAN+rVV10": {"highest_filled": -5.0, "lowest_empty": -0.72}, "HSE06-D3(BJ)": {"highest_filled": -5.7, "lowest_empty": -0.51}}, "dipole_e_Å": 0.89}, "binding": {"value": {"quantity": "adsorption energy of the whole precursor, which is negative where it binds", "eV": {"r²SCAN+rVV10": -0.44, "HSE06-D3(BJ)": -0.52, "optB88-vdW": -0.59, "rev-vdW-DF2": -0.39, "ωB97M-V": -0.5}, "agreement": "The slab's 5 methods with dispersion agree on the sign, and span 0.20 eV, or 45% of r²SCAN+rVV10's value."}, "held_by": "no bond or hydrogen bond, going by distances", "shortest_distances_Å": {"its Hf to an inhibitor's H": 3.28}, "height_of_its_Hf_above_the_undisturbed_layer's_highest_heavy_atom_Å": 1.1, "bader_charge_of_the_bound_molecule_e": 0.0}, "reactions": [{"sort": "exchange of its Cl with the face's O–H", "equation": "O–H* + HfCl₄ → O–HfCl₃* + HCl"}, {"sort": "scission of its Hf–Cl bond", "equation": "HfCl₄ → HfCl₃* + Cl*"}, {"sort": "an attack across the B–O bond that anchors the inhibitor", "equation": "O–[C₆H₁₂BO₂]* + HfCl₄ → O–HfCl₃* + [C₆H₁₂BO₂]Cl", "outcome": "DFT converged a saddle. The top of the way in is no saddle, but a structure with the whole precursor held where its way in between the inhibitors was hardest in the learned potential.", "doubts": ["Some of these results are doubtful; see the notes after them."], "values": [{"quantity": "energy of the saddle, from the layer and the gas apart", "eV": {"r²SCAN+rVV10": 1.06, "HSE06-D3(BJ)": 1.08, "optB88-vdW": 0.97, "rev-vdW-DF2": 1.18, "ωB97M-V": 0.94}, "agreement": "The slab's 5 methods with dispersion agree on the sign, and span 0.24 eV, or 23% of r²SCAN+rVV10's value."}, {"quantity": "barrier, from the bound precursor to the saddle", "eV": {"r²SCAN+rVV10": 1.5, "HSE06-D3(BJ)": 1.59, "optB88-vdW": 1.56, "rev-vdW-DF2": 1.57, "ωB97M-V": 1.44}, "agreement": "The slab's 5 methods with dispersion span 0.15 eV, or 10% of r²SCAN+rVV10's value."}, {"quantity": "reaction energy with all the products on the surface, from the layer and the gas apart", "eV": {"r²SCAN+rVV10": 0.07, "HSE06-D3(BJ)": -0.1, "optB88-vdW": -0.13, "rev-vdW-DF2": 0.01, "ωB97M-V": 0.04}, "agreement": "The slab's 5 methods with dispersion disagree on the sign, and span 0.20 eV, about a value near zero."}, {"quantity": "reaction energy with its last product in the gas, from the layer and the gas apart", "eV": {"r²SCAN+rVV10": 0.01, "HSE06-D3(BJ)": -0.11, "optB88-vdW": 0.2, "rev-vdW-DF2": -0.03, "ωB97M-V": 0.15}, "agreement": "The slab's 5 methods with dispersion disagree on the sign, and span 0.31 eV."}], "states": [{"state": "the top of the way in", "energy_eV": 0.85, "height_of_its_Hf_above_the_undisturbed_layer's_highest_heavy_atom_Å": -1.8, "other_changes_among_the_surface's_own_bonds": "Hf79–O173 formed, and O51–Hf55 parted"}, {"state": "the reaction's top", "energy_eV": 1.06, "lengths_Å": {"B144–Cl187": 1.83, "Hf186–O98": 2.04, "B144–O98": 2.52, "Hf186–Cl187": 4.06}, "height_of_its_Hf_above_the_undisturbed_layer's_highest_heavy_atom_Å": -2.7, "other_changes_among_the_surface's_own_bonds": "Hf55–O98 and Hf79–O173 formed, and O51–Hf55 parted", "bonded_neighbours_Å": {"O98": "Hf55 2.00, Hf186 2.04", "B144": "O152 1.36, O145 1.36, Cl187 1.83", "Hf186": "O100 1.94, O98 2.04, O145 2.55, Cl188 2.41, Cl190 2.43, Cl189 2.52", "Cl187": "B144 1.83, Hf71 2.72"}, "bader_charges_e": {"O98": -1.31, "B144": 2.33, "Hf186": 2.6, "Cl187": -0.73}, "gap_eV": {"r²SCAN+rVV10": 4.17, "HSE06-D3(BJ)": 5.23}, "dipole_e_Å": 0.0}, {"state": "the products on the surface", "energy_eV": 0.07, "lengths_Å": {"B144–Cl187": 1.78, "Hf186–O98": 1.91, "B144–O98": 5.5, "Hf186–Cl187": 5.44}, "height_of_its_Hf_above_the_undisturbed_layer's_highest_heavy_atom_Å": -2.9, "other_changes_among_the_surface's_own_bonds": "Hf55–O98 and Hf79–O173 formed, and O51–Hf55 parted", "bonded_neighbours_Å": {"O98": "Hf186 1.91, Hf55 1.96", "B144": "O152 1.35, O145 1.35, Cl187 1.78", "Hf186": "O98 1.91, O100 1.96, Cl188 2.42, Cl190 2.45, Cl189 2.49", "Cl187": "B144 1.78"}, "bader_charges_e": {"O98": -1.26, "B144": 2.32, "Hf186": 2.57, "Cl187": -0.76}, "gap_eV": {"r²SCAN+rVV10": 4.0, "HSE06-D3(BJ)": 5.14}, "dipole_e_Å": 0.13}, {"state": "the surface without what leaves", "energy_eV": 0.01, "lengths_Å": {"Hf186–O98": 1.89}, "height_of_its_Hf_above_the_undisturbed_layer's_highest_heavy_atom_Å": -3.4, "other_changes_among_the_surface's_own_bonds": "Hf55–O98 formed, and O51–Hf55 parted", "bonded_neighbours_Å": {"O98": "Hf186 1.89, Hf55 1.97", "Hf186": "O98 1.89, O100 1.92, Cl189 2.36, Cl188 2.40, Cl190 2.83"}, "bader_charges_e": {"O98": -1.26, "Hf186": 2.56}, "gap_eV": {"r²SCAN+rVV10": 4.32, "HSE06-D3(BJ)": 5.44}, "dipole_e_Å": 0.36}], "positions_Å": {"the reaction's top": "Hf55 4.23 5.01 17.16; Hf71 7.51 6.62 15.24; O98 4.88 5.48 18.99; O100 4.21 3.19 21.19; B144 6.51 7.37 19.29; O145 6.72 6.85 20.53; O152 6.21 8.69 19.22; Hf186 5.34 4.73 20.83; Cl187 7.52 6.61 17.96; Cl188 3.84 5.97 22.25; Cl189 6.97 3.19 19.66; Cl190 6.95 4.60 22.65"}, "notes_on_the_results": {"doubts": ["Its saddle wasn't followed down to the reactants and the products.", "The search drew one of the face's own O atoms 2.4 Å up, and the energies include that. No barrier to that was calculated.", "The search drew one of the face's own O atoms 2.8 Å up in the products, and the energies include that. No barrier to that was calculated.", "Bonds that the equation doesn't show have changed in the reaction's top (Hf55–O100 and Hf71–O98 parted), and its energy includes that.", "In the reaction's top, 1 of the layer's groups had risen over 1.5 Å from the face. Its energy includes that, but no barrier to it was calculated.", "Bonds that the equation doesn't show have changed in the products on the surface (Hf55–O100 and Hf71–O98 parted), and its energy includes that.", "In the products on the surface, 1 of the layer's groups had risen over 1.5 Å from the face. Its energy includes that, but no barrier to it was calculated.", "Bonds that the equation doesn't show have changed in the surface without what leaves (Hf55–O100, Hf71–O98 and Hf186–Cl190 parted), and its energy includes that.", "In the surface without what leaves, 1 of the layer's groups had risen over 1.5 Å from the face. Its energy includes that, but no barrier to it was calculated."]}}], "rates": {"celsius": [150, 250, 350], "gas_pressure_Pa": 10, "log10_collisions_with_a_site_per_second": [4.2, 4.1, 4.1], "the_whole_molecule": {"vibrations": "estimated", "entropy_of_adsorption_J_per_mol_K_at_250_C_and_1_bar": -164, "desorption": {"log10_rate_constant_per_second": {"r²SCAN+rVV10": [12.6, "at once", "at once"], "rev-vdW-DF2": ["at once", "at once", "at once"], "optB88-vdW": [10.8, 11.9, 12.6], "HSE06-D3(BJ)": [11.6, 12.6, "at once"], "ωB97M-V": [11.8, 12.8, "at once"]}}, "log10_share_of_sites_taken_if_it_did_not_react": {"r²SCAN+rVV10": [-8.5, -9.3, -9.8], "rev-vdW-DF2": [-9.0, -9.7, -10.1], "optB88-vdW": [-6.6, -7.8, -8.6], "HSE06-D3(BJ)": [-7.5, -8.5, -9.1], "ωB97M-V": [-7.7, -8.6, -9.3], "spread": [2.4, 1.9, 1.5]}}, "reactions": [{"equation": "O–H* + HfCl₄ → O–HfCl₃* + HCl"}, {"equation": "HfCl₄ → HfCl₃* + Cl*"}, {"equation": "O–[C₆H₁₂BO₂]* + HfCl₄ → O–HfCl₃* + [C₆H₁₂BO₂]Cl, where the inhibitor's group is in square brackets", "vibrations": "estimated", "over_its_transition_state_from_the_bound_molecule": {"log10_prefactor_per_second_at_250_C": 11.4, "arrhenius_activation_energy_eV_at_250_C": {"r²SCAN+rVV10": 1.45, "rev-vdW-DF2": 1.52, "optB88-vdW": 1.5, "HSE06-D3(BJ)": 1.54, "ωB97M-V": 1.39}, "log10_rate_constant_per_second": {"r²SCAN+rVV10": [-5.8, -2.5, -0.3], "rev-vdW-DF2": [-6.7, -3.3, -0.9], "optB88-vdW": [-6.5, -3.1, -0.8], "HSE06-D3(BJ)": [-7.0, -3.4, -1.1], "ωB97M-V": [-5.2, -2.0, 0.1], "spread": [1.8, 1.4, 1.2]}}, "log10_reverse_rate_constant_per_second": {"r²SCAN+rVV10": [0.7, 3.1, 4.7], "rev-vdW-DF2": [-1.3, 1.4, 3.3], "optB88-vdW": [-0.5, 2.1, 3.9], "HSE06-D3(BJ)": [-1.4, 1.3, 3.2], "ωB97M-V": [1.9, 4.0, 5.5], "spread": [3.3, 2.7, 2.3]}, "log10_chance_that_a_colliding_molecule_reacts_before_it_leaves": {"r²SCAN+rVV10": [-18.5, -15.9, -14.2], "rev-vdW-DF2": [-19.9, -17.1, -15.1], "optB88-vdW": [-17.3, -15.0, -13.4], "HSE06-D3(BJ)": [-18.6, -16.0, -14.3], "ωB97M-V": [-17.0, -14.8, -13.2], "spread": [2.9, 2.3, 1.9]}, "log10_rate_per_site_per_second_if_it_were_the_only_reaction": {"r²SCAN+rVV10": [-14.3, -11.8, -10.1], "rev-vdW-DF2": [-15.7, -13.0, -11.1], "optB88-vdW": [-13.2, -10.9, -9.3], "HSE06-D3(BJ)": [-14.4, -11.9, -10.2], "ωB97M-V": [-12.9, -10.7, -9.1], "spread": [2.8, 2.3, 2.0]}}]}}, "on_the_layer_with_one_molecule_missing": {"the_layer_alone": {"room_above_the_roomiest_site_Å": 3.7, "gap_eV": {"r²SCAN+rVV10": 4.3, "HSE06-D3(BJ)": 5.08}, "band_edges_from_the_vacuum_eV": {"r²SCAN+rVV10": {"highest_filled": -4.96, "lowest_empty": -0.66}, "HSE06-D3(BJ)": {"highest_filled": -5.65, "lowest_empty": -0.58}}, "dipole_e_Å": 0.95}, "binding": {"value": {"quantity": "adsorption energy of the whole precursor, which is negative where it binds", "eV": {"r²SCAN+rVV10": -0.59, "HSE06-D3(BJ)": -0.76, "optB88-vdW": -0.8, "rev-vdW-DF2": -0.53, "ωB97M-V": -0.66}, "agreement": "The slab's 5 methods with dispersion agree on the sign, and span 0.27 eV, or 46% of r²SCAN+rVV10's value."}, "held_by": "no bond or hydrogen bond, going by distances", "shortest_distances_Å": {"its Hf to an inhibitor's H": 3.18}, "height_of_its_Hf_above_the_undisturbed_layer's_highest_heavy_atom_Å": -1.1, "bader_charge_of_the_bound_molecule_e": 0.01, "notes_on_the_results": {"doubts": ["The whole precursor binds more strongly once it has entered between the inhibitors, which is listed as a reaction."]}}, "reactions": [{"sort": "exchange of its Cl with the face's O–H", "equation": "O–H* + HfCl₄ → O–HfCl₃* + HCl"}, {"sort": "scission of its Hf–Cl bond", "equation": "HfCl₄ → HfCl₃* + Cl*"}, {"sort": "an attack across the B–O bond that anchors the inhibitor", "equation": "O–[C₆H₁₂BO₂]* + HfCl₄ → O–HfCl₃* + [C₆H₁₂BO₂]Cl", "outcome": "DFT converged a saddle, which in the learned potential leads from the whole precursor to the products. On the way in between the inhibitors, the potential found no hump that lay above both its own top of the reaction and a level 1.1 eV under the gas.", "values": [{"quantity": "energy of the saddle, from the layer and the gas apart", "eV": {"r²SCAN+rVV10": 0.4, "HSE06-D3(BJ)": 0.4, "optB88-vdW": 0.37, "rev-vdW-DF2": 0.74, "ωB97M-V": 0.21}, "agreement": "The slab's 5 methods with dispersion agree on the sign, and span 0.53 eV, or 132% of r²SCAN+rVV10's value."}, {"quantity": "barrier, from the bound precursor to the saddle", "eV": {"r²SCAN+rVV10": 0.99, "HSE06-D3(BJ)": 1.15, "optB88-vdW": 1.17, "rev-vdW-DF2": 1.26, "ωB97M-V": 0.88}, "agreement": "The slab's 5 methods with dispersion span 0.38 eV, or 38% of r²SCAN+rVV10's value."}, {"quantity": "reaction energy with all the products on the surface, from the layer and the gas apart", "eV": {"r²SCAN+rVV10": 0.2, "HSE06-D3(BJ)": 0.18, "optB88-vdW": 0.16, "rev-vdW-DF2": 0.5, "ωB97M-V": 0.04}, "agreement": "The slab's 5 methods with dispersion agree on the sign, and span 0.46 eV, or 230% of r²SCAN+rVV10's value."}, {"quantity": "reaction energy with its last product in the gas, from the layer and the gas apart", "eV": {"r²SCAN+rVV10": 0.81, "HSE06-D3(BJ)": 0.75, "optB88-vdW": 0.93, "rev-vdW-DF2": 0.92, "ωB97M-V": 0.84}, "agreement": "The slab's 5 methods with dispersion agree on the sign, and span 0.18 eV, or 22% of r²SCAN+rVV10's value."}], "states": [{"state": "the reaction's top", "energy_eV": 0.4, "lengths_Å": {"B103–Cl167": 1.85, "Hf166–O101": 1.98, "B103–O101": 2.21, "Hf166–Cl167": 2.59}, "height_of_its_Hf_above_the_undisturbed_layer's_highest_heavy_atom_Å": -3.9, "other_changes_among_the_surface's_own_bonds": "Hf74–O97 and Hf79–O153 formed, and O51–Hf55 and Hf84–O94 parted", "bonded_neighbours_Å": {"O101": "Hf166 1.98, Hf55 2.04", "B103": "O104 1.36, O111 1.36, Cl167 1.85", "Hf166": "O101 1.98, O94 2.14, Cl168 2.39, Cl170 2.43, Cl169 2.43, Cl167 2.59", "Cl167": "B103 1.85, Hf166 2.59"}, "bader_charges_e": {"O101": -1.28, "B103": 2.32, "Hf166": 2.56, "Cl167": -0.71}, "gap_eV": {"r²SCAN+rVV10": 4.29, "HSE06-D3(BJ)": 5.39}, "dipole_e_Å": 0.21}, {"state": "the products on the surface", "energy_eV": 0.2, "lengths_Å": {"B103–Cl167": 1.79, "Hf166–O101": 1.93, "B103–O101": 3.25, "Hf166–Cl167": 2.7}, "height_of_its_Hf_above_the_undisturbed_layer's_highest_heavy_atom_Å": -3.9, "other_changes_among_the_surface's_own_bonds": "Hf74–O97 and Hf79–O153 formed, and O51–Hf55 and Hf84–O94 parted", "bonded_neighbours_Å": {"O101": "Hf166 1.93, Hf55 2.02", "B103": "O104 1.34, O111 1.35, Cl167 1.79", "Hf166": "O101 1.93, O94 2.14, Cl168 2.39, Cl170 2.42, Cl169 2.47, Cl167 2.70", "Cl167": "B103 1.79, Hf166 2.70"}, "bader_charges_e": {"O101": -1.25, "B103": 2.32, "Hf166": 2.56, "Cl167": -0.72}, "gap_eV": {"r²SCAN+rVV10": 4.35, "HSE06-D3(BJ)": 5.44}, "dipole_e_Å": 0.36}, {"state": "the surface without what leaves", "energy_eV": 0.81, "lengths_Å": {"Hf166–O101": 1.93}, "height_of_its_Hf_above_the_undisturbed_layer's_highest_heavy_atom_Å": -4.1, "other_changes_among_the_surface's_own_bonds": "Hf74–O97 and Hf79–O153 formed, and O51–Hf55 and Hf84–O94 parted", "bonded_neighbours_Å": {"O101": "Hf166 1.93, Hf55 1.99", "Hf166": "O101 1.93, O94 2.04, Cl168 2.35, Cl170 2.42, Cl169 2.47"}, "bader_charges_e": {"O101": -1.24, "Hf166": 2.54}, "gap_eV": {"r²SCAN+rVV10": 4.42, "HSE06-D3(BJ)": 5.54}, "dipole_e_Å": 0.06}]}, {"sort": "the whole precursor's entry between the inhibitors, to bind there", "equation": "HfCl₄ → HfCl₄*, between the inhibitors"}], "rates": {"celsius": [150, 250, 350], "gas_pressure_Pa": 10, "log10_collisions_with_a_site_per_second": [4.2, 4.1, 4.1], "the_whole_molecule": {"vibrations": "estimated", "entropy_of_adsorption_J_per_mol_K_at_250_C_and_1_bar": -164, "desorption": {"log10_prefactor_per_second_at_250_C": 16.5, "arrhenius_activation_energy_eV_at_250_C": {"r²SCAN+rVV10": 0.47, "rev-vdW-DF2": 0.41, "optB88-vdW": 0.68, "HSE06-D3(BJ)": 0.64, "ωB97M-V": 0.55}, "log10_rate_constant_per_second": {"r²SCAN+rVV10": [10.8, 11.9, 12.6], "rev-vdW-DF2": [11.5, 12.5, "at once"], "optB88-vdW": [8.3, 9.9, 10.9], "HSE06-D3(BJ)": [8.8, 10.3, 11.3], "ωB97M-V": [9.9, 11.2, 12.0], "spread": [3.2, 2.6, null]}}, "log10_share_of_sites_taken_if_it_did_not_react": {"r²SCAN+rVV10": [-6.6, -7.8, -8.6], "rev-vdW-DF2": [-7.4, -8.4, -9.1], "optB88-vdW": [-4.2, -5.8, -6.9], "HSE06-D3(BJ)": [-4.6, -6.2, -7.2], "ωB97M-V": [-5.7, -7.1, -7.9], "spread": [3.2, 2.6, 2.2]}}, "reactions": [{"equation": "O–H* + HfCl₄ → O–HfCl₃* + HCl"}, {"equation": "HfCl₄ → HfCl₃* + Cl*"}, {"equation": "O–[C₆H₁₂BO₂]* + HfCl₄ → O–HfCl₃* + [C₆H₁₂BO₂]Cl, where the inhibitor's group is in square brackets", "vibrations": "estimated", "over_its_transition_state_from_the_bound_molecule": {"log10_prefactor_per_second_at_250_C": 12.1, "log10_rate_constant_per_second": {"r²SCAN+rVV10": [0.7, 2.9, 4.4], "rev-vdW-DF2": [-2.6, 0.2, 2.1], "optB88-vdW": [-1.5, 1.1, 2.9], "HSE06-D3(BJ)": [-1.3, 1.3, 3.0], "ωB97M-V": [2.0, 3.9, 5.3], "spread": [4.6, 3.7, 3.2]}}, "log10_rate_per_site_per_second_if_it_were_the_only_reaction": {"r²SCAN+rVV10": [-6.0, -4.9, -4.2], "rev-vdW-DF2": [-9.9, -8.2, -6.9], "optB88-vdW": [-5.7, -4.7, -4.0], "HSE06-D3(BJ)": [-5.9, -4.9, -4.2], "ωB97M-V": [-4.0, -3.1, -2.7], "spread": [5.9, 5.1, 4.2]}}, {"equation": "HfCl₄ → HfCl₄*, between the inhibitors"}]}}, "run_times": ["annealing of the layer with the learned potential PET-MAD and D3(BJ), 2 runs (165 to 185 atoms): 445 to 789 s each on 16 vCPUs (AMD EPYC, Intel Xeon).", "search for the precursor's poses on the layer with the learned potential PET-MAD and D3(BJ), 2 runs (170 to 190 atoms): 975 to 1,049 s each on 16 vCPUs (AMD EPYC).", "search for the precursor's reaction in the layer with the learned potential PET-MAD and D3(BJ), 7 runs (170 to 190 atoms): 3,448 to 6,166 s each on 16 vCPUs (AMD EPYC, Intel Xeon).", "r²SCAN+rVV10 relaxation of a molecule in the DFT code, with the learned potential PET-MAD choosing the steps, 4 runs (2 to 22 atoms): 15 to 45 s each on 8 vCPUs (AMD EPYC).", "r²SCAN+rVV10 single point of a molecule in the DFT code, with a search for lower electronic states, 4 runs (2 to 22 atoms): 16 to 40 s each on 8 vCPUs (AMD EPYC).", "r²SCAN+rVV10 relaxation, with the learned potential PET-MAD choosing the steps, 21 runs (148 to 190 atoms): 33 to 411 s each on 16 vCPUs (AMD EPYC, Intel Xeon).", "anneals by molecular dynamics, and relaxations with a learned potential, and not DFT, 8 runs (170 to 190 atoms): 151 to 258 s each on one shared H100.", "r²SCAN+rVV10 single point, with a search for lower electronic states, 22 runs (148 to 190 atoms): 128 to 833 s each on 16 vCPUs (AMD EPYC, Intel Xeon).", "r²SCAN+rVV10 search for a saddle in the DFT code, with the learned potential PET-MAD choosing the steps, 6 runs (170 to 190 atoms): 102 to 880 s each on 16 vCPUs (AMD EPYC).", "r²SCAN+rVV10 held relaxation, with the learned potential PET-MAD choosing the steps, 4 runs (170 to 190 atoms): 62 to 230 s each on 16 vCPUs (AMD EPYC, Intel Xeon).", "rev-vdW-DF2 single point, with a search for lower electronic states, 2 runs (165 to 185 atoms): 79 to 104 s each on 16 vCPUs (AMD EPYC).", "optB88-vdW single point, with a search for lower electronic states, 2 runs (165 to 185 atoms): 81 to 107 s each on 16 vCPUs (AMD EPYC).", "HSE06-D3(BJ) single point, with a search for lower electronic states, 2 runs (165 to 185 atoms): 20 to 24 s each on one H200.", "ωB97M-V single point, with a search for lower electronic states, 2 runs (165 to 185 atoms): 45 to 53 s each on one H200.", "rev-vdW-DF2 single point of a molecule in the DFT code, with a search for lower electronic states, 4 runs (2 to 22 atoms): 15 to 73 s each on 8 vCPUs (AMD EPYC, Intel Xeon).", "optB88-vdW single point of a molecule in the DFT code, with a search for lower electronic states, 4 runs (2 to 22 atoms): 11 to 81 s each on 8 vCPUs (AMD EPYC, Intel Xeon).", "HSE06-D3(BJ) single point of a molecule in the DFT code, with a search for lower electronic states, 2 runs (2 to 5 atoms): 14 to 31 s each on 8 vCPUs (AMD EPYC).", "ωB97M-V single point of a molecule in the DFT code, with a search for lower electronic states, 2 runs (2 to 5 atoms): 35 to 54 s each on 8 vCPUs (AMD EPYC).", "HSE06-D3(BJ) single point of a molecule in the DFT code, with a search for lower electronic states, 2 runs (22 atoms): 54 to 114 s each on 16 vCPUs (Intel Xeon).", "ωB97M-V single point of a molecule in the DFT code, with a search for lower electronic states, 2 runs (22 atoms): 96 to 135 s each on 16 vCPUs (AMD EPYC, Intel Xeon).", "rev-vdW-DF2 single points on 8 structures in the DFT code, with a search for lower electronic states (190 atoms): 581 s on 16 vCPUs (AMD EPYC).", "optB88-vdW single points on 8 structures in the DFT code, with a search for lower electronic states (190 atoms): 1,093 s on 16 vCPUs (Intel Xeon).", "HSE06-D3(BJ) single points on 8 structures in the DFT code, with a search for lower electronic states (190 atoms): 14,861 s on 16 vCPUs (Intel Xeon).", "ωB97M-V single points on 8 structures in the DFT code, with a search for lower electronic states (190 atoms): 26,265 s on 16 vCPUs (Intel Xeon).", "rev-vdW-DF2 single points on 13 structures in the DFT code, with a search for lower electronic states (170 atoms): 1,558 s on 16 vCPUs (Intel Xeon).", "optB88-vdW single points on 13 structures in the DFT code, with a search for lower electronic states (170 atoms): 973 s on 16 vCPUs (AMD EPYC).", "HSE06-D3(BJ) single points on 13 structures in the DFT code, with a search for lower electronic states (170 atoms): 6,664 s on 16 vCPUs (AMD EPYC).", "ωB97M-V single points on 13 structures in the DFT code, with a search for lower electronic states (170 atoms): 40,235 s on 16 vCPUs (Intel Xeon).", "r²SCAN+rVV10 force constants by finite differences in the DFT code, 2 runs (165 to 170 atoms): 493 to 942 s each on 16 vCPUs (AMD EPYC).", "r²SCAN+rVV10 force constants by finite differences in the DFT code (5 atoms): 127 s on 8 vCPUs (AMD EPYC)."]}